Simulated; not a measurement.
{"formula": "KTlAgCl6", "space_group": "C2", "property": "Bader charges", "method": {"name": "r²SCAN+rVV10, with Bader's analysis of the density", "program": "our DFT code", "known_error": "In our tests on over 100 crystals, our DFT code's and VASP's mean charges of an element differed by 0.01 e in the median, and by about 0.3 e at most, in perchlorates, where our DFT code's match a calculation with all the electrons."}, "notes": ["Sites are numbered by element in the order of the structure's list, and are given only where an element's atoms differ by 0.05 e or more.", "A Bader charge is not an oxidation state: in a salt it's usually smaller, and in an alloy it also counts how the atoms share the space.", "Our own script averages the atoms' charges, and gives any maximum of the density on a bond between two like atoms of a non-metal or metalloid to those atoms.", "The values leave out spin–orbit coupling.", "The remaining notes are on the crystal's structure and ground state.", "Without a U, the gap in r²SCAN+rVV10 of a compound with moments on an open d shell can be several times too narrow.", "r²SCAN+rVV10 can choose the wrong magnetic order, or give one to a crystal that really has none."], "caution": "The crystal's structure or ground state is in some doubt; see the notes after the results.", "structure": {"cell": {"a": 7.087, "b": 11.071, "c": 6.623, "beta": 95.31}, "sites": [["K", "2a", 0, 0, 0], ["Tl", "2b", 0, 0.6651, 0.5], ["Ag", "2b", 0, 0.3176, 0.5], ["Cl", "4c", 0.1237, 0.48, 0.7292], ["Cl", "4c", 0.1803, 0.8001, 0.7527], ["Cl", "4c", 0.1881, 0.1645, 0.7015]], "relaxed_in": "r²SCAN+rVV10", "starting_structure": "a calculated one from the Alexandria database"}, "values": {"mean_charges_e": {"K": 0.87, "Tl": 1.4, "Ag": 0.87, "Cl": -0.52}, "charges_of_unlike_sites_e": {"Cl1": -0.49, "Cl2": -0.56, "Cl3": -0.52}, "mean_basin_volumes_Å3": {"K": 21.6, "Tl": 17.9, "Ag": 16.9, "Cl": 32.7}}, "ground_state": {"method": "r²SCAN+rVV10", "program": "our DFT code", "energy_above_hull_meV_per_atom": 34, "magnetic_order": "antiferromagnetic", "kind_of_order_is_decided_in_this_method": false}, "notes_on_the_results": {"notes": ["The basins leave out 2% of the cell, where the density is under 0.001 electrons per bohr³.", "The remaining notes are on the crystal's structure and ground state.", "The magnetic order is undecided, since the lowest states are too close to rank with confidence.", "The gap depends on the order: in r²SCAN+rVV10 and on the same k-points, another state, with a net moment of 1.0 μB per formula unit, has a gap that is 0.11 eV narrower."]}, "run_times": {"this_property": ["Our DFT code, r²SCAN+rVV10 single point with Bader charges (18 atoms, 90 k-points, spin-polarised): 74 s on 16 vCPUs (Intel Xeon)."]}}